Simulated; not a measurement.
{"formula": "Ir2MnAl", "space_group": "P4/mmm", "property": "Mössbauer parameters", "of": {"nucleus": "193Ir"}, "method": {"name": "r²SCAN", "program": "dft", "known_error": "These runs use the DFT code's usual PAW data, as the ground state did."}, "notes": ["The hyperfine field rests on the calculated magnetic order, leaves out its orbital and dipolar parts, which can be as large, and isn't given as a value. It has hardly been tested at this nucleus, and may be several times off.", "Spin–orbit coupling is left out, which can move the gradients at and beside Ir. In our tests it moved some heavy elements' by next to nothing, and Bi's in Bi₂Se₃ by over half.", "The gradients are those of the magnetic state, whose order, uneven filling of the orbitals or slight distortion can give a site a gradient or an asymmetry that the structure's symmetry forbids.", "The remaining notes are on the crystal's structure and ground state.", "A non-collinear magnetic order, of which none was calculated, may be lower.", "r²SCAN can give a metal moments that are too large, or that the real one lacks, and can choose the wrong order."], "caution": "The crystal's structure or ground state is in some doubt; see the notes after the results.", "values": {"sites": {"Ir": {"isomer_shift_mm_per_s": -0.23, "quadrupole_splitting_mm_per_s": 0.47, "Vzz_1e21_V_per_m2": 3.05, "asymmetry": 0.04, "Vzz_axis": "at 42° to its shortest bond (to Al)", "contact_hyperfine_field_T": null}}}, "structure": {"cell": {"a": 2.996, "c": 6.12}, "sites": [["Ir", "2g", 0, 0, 0.2591], ["Mn", "1c", 0.5, 0.5, 0], ["Al", "1d", 0.5, 0.5, 0.5]], "relaxed_in": "r²SCAN", "starting_structure": "a calculated one from the Open Quantum Materials Database"}, "ground_state": {"method": "r²SCAN", "program": "dft", "energy_above_hull_meV_per_atom": 26, "magnetic_order": "antiferromagnetic"}, "notes_on_the_results": {"notes": ["The parameters are for atoms at rest. Velocities are for the γ ray of 73 keV. The splitting has the sign of eQVzz, for the ground level's tabulated quadrupole moment Q of +751 mb (Stone, IAEA, INDC(NDS)-0833, 2021).", "At Ir the calculation gives a contact hyperfine field of size 17.1 T.", "By Löwdin's projections in the DFT code, Ir's d orbitals hold 8.19 electrons, and dxy + dx²−y² − (dxz + dyz)/2 − dz² is 0.00, with z along the axis of Vzz. These counts move charge from anions to cations, so they compare only between sites with like neighbours, and to about 0.03 electron. A positive imbalance makes Vzz more positive, but uneven p orbitals, which aren't counted, often outweigh it.", "The isomer shift is against Ir metal, from the density at the nucleus by a straight line that is fitted to the measured shifts of 7 sites. So few sites make the known error itself unsure, and five of them are complex ions, which we calculated in salts of our own choice.", "The remaining notes are on the crystal's structure and ground state.", "Another structure of this formula, one from the Materials Project in space group Fm-3m, lies 8 meV per atom below the crystal.", "In its magnetic order, a distortion shifts atoms by up to 0.02 Å, which is averaged out in the structure that is given."]}, "run_times": {"this_property": ["r²SCAN single point with electric field gradients (16 atoms, 864 k-points, spin-polarised): 85 s on 16 vCPUs (Intel Xeon).", "r²SCAN single point with electric field gradients on a coarser k-mesh as a check (16 atoms, 384 k-points, spin-polarised): 3.3 min on 4 vCPUs (Intel Xeon).", "r²SCAN single point (16 atoms, 1,024 k-points, spin-polarised): 73 s on 16 vCPUs (AMD EPYC).", "Together these used 55 vCPU-minutes."]}}